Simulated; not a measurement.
{"formula": "C15H15MnN4O5", "space_group": "P-1", "property": "spin–orbit splittings at the band edges", "method": {"name": "r²SCAN with spin–orbit coupling", "program": "dft", "known_error": "In our tests on 11 semiconductors with no atom heavier than tellurium, r²SCAN's split-off energies were typically 5% under the measured ones (in Carrier and Wei, arXiv:cond-mat/0403409), while its gaps are usually too narrow, and its spin splittings have had only one test against measurement (Sakano et al., arXiv:1205.3005)."}, "notes": ["The bands, and so the gap, were made self-consistent with spin–orbit coupling, with no atom moved.", "The crystal has an inversion, which with time reversal keeps every level twofold, so no band's spins are split.", "Coordinates of k are in the reciprocal axes of the conventional cell.", "The remaining notes are on the crystal's structure and ground state.", "In a crystal of molecules, the gap in r²SCAN+rVV10 was typically 35 to 45% narrower than by G₀W₀ in our tests."], "structure": {"cell": {"a": 8.017, "b": 10.202, "c": 10.596, "alpha": 103.88, "beta": 111.47, "gamma": 92.39}, "sites": [["Mn", "2i", 0.2116, 0.1582, 0.2842], ["C", "2i", 0.0226, 0.3866, 0.1692], ["C", "2i", 0.0423, 0.6759, 0.3527], ["C", "2i", 0.1392, 0.5668, 0.4048], ["C", "2i", 0.1475, 0.3315, 0.0918], ["C", "2i", 0.1868, 0.1059, 0.4243], ["C", "2i", 0.1866, 0.9838, 0.1889], ["C", "2i", 0.2122, 0.9142, 0.8337], ["C", "2i", 0.2132, 0.0524, 0.8115], ["C", "2i", 0.2543, 0.5645, 0.5382], ["C", "2i", 0.2966, 0.7269, 0.8991], ["C", "2i", 0.3106, 0.4353, 0.5247], ["C", "2i", 0.3627, 0.8497, 0.8897], ["C", "2i", 0.3922, 0.62, 0.9555], ["C", "2i", 0.44, 0.3846, 0.6378], ["C", "2i", 0.4474, 0.148, 0.3605], ["O", "2i", 0.1593, 0.3851, 0.0023], ["O", "2i", 0.172, 0.0747, 0.5176], ["O", "2i", 0.1794, 0.8692, 0.1383], ["O", "2i", 0.2315, 0.2353, 0.1295], ["O", "2i", 0.4053, 0.8715, 0.5886], ["N", "2i", 0.0603, 0.8337, 0.8078], ["N", "2i", 0.114, 0.7207, 0.8488], ["N", "2i", 0.1309, 0.4427, 0.3183], ["N", "2i", 0.233, 0.3607, 0.3899], ["H", "2i", 0.0429, 0.5335, 0.8739], ["H", "2i", 0.0692, 0.7656, 0.4408], ["H", "2i", 0.085, 0.7045, 0.2749], ["H", "2i", 0.1039, 0.3566, 0.6988], ["H", "2i", 0.0986, 0.0576, 0.7189], ["H", "2i", 0.2098, 0.1277, 0.9031], ["H", "2i", 0.2958, 0.6472, 0.6334], ["H", "2i", 0.3367, 0.0808, 0.7978], ["H", "2i", 0.3387, 0.5185, 0.8823], ["H", "2i", 0.3712, 0.3157, 0.6739], ["H", "2i", 0.3763, 0.6156, 0.0526], ["H", "2i", 0.5032, 0.8865, 0.9182], ["H", "2i", 0.4651, 0.6706, 0.3984], ["H", "2i", 0.4641, 0.3586, 0.023], ["H", "2i", 0.5172, 0.4709, 0.7279]], "relaxed_in": "r²SCAN+rVV10", "starting_structure": "a measured one from the Crystallography Open Database"}, "values": {"r²SCAN_gap_without_the_coupling_eV": 3.46, "r²SCAN_gap_with_the_coupling_eV": 3.46, "valence_top_at": "zone-boundary point k = (0.5, 0, 0)", "conduction_bottom_at": "zone-boundary point k = (0.5, −0.5, 0)", "valence_spin_splitting_meV": 0, "valence_spin_splitting_coefficient_α_eV_Å": 0, "conduction_spin_splitting_meV": 0, "conduction_spin_splitting_coefficient_α_eV_Å": 0}, "ground_state": {"method": "r²SCAN+rVV10", "program": "dft", "energy_above_hull_meV_per_atom": 241, "magnetic_order": "none"}, "notes_on_the_results": {"notes": ["Without the coupling, neither edge is a threefold level that lies clear of the other bands, so no split-off energy is given."]}, "run_times": {"this_property": ["r²SCAN single point, 2 runs (80 atoms): 6 s (18 k-points) and 19 s (60 k-points) on 16 vCPUs (AMD EPYC).", "r²SCAN single point with band energies, 3 runs (80 atoms, 18 k-points): from 21 s (bands at 45 k-points) to 27 s (bands at 60 k-points) on 16 vCPUs (AMD EPYC), summing to 71 s.", "r²SCAN+SOC single point with band energies (80 atoms, 18 k-points, with a search for the band edges over many further k-points): 30 s on 16 vCPUs (AMD EPYC).", "Together these used 34 vCPU-minutes."]}}